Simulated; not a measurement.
{"formula": "Ni2InSi", "space_group": "P6_3/mmc", "property": "plasma frequency and Fermi velocity", "method": {"name": "r²SCAN", "program": "The DFT code and BoltzTraP2 26.3.1", "known_error": "In our tests on 28 metals, its plasma frequencies missed the measured ones by 13% in the median and were mostly too high, most of all in the magnets Fe and FeSn, at 1.7 and 2.6 times the measured."}, "notes": ["BoltzTraP2 interpolated the bands from 366 irreducible k-points. The sums over the Fermi surface are at 300 K, without spin–orbit coupling. The plasma frequency is Drude's, unscreened. All electrons are taken to have one mean free path λ, which isn't calculated. Correlations that make electrons heavier are left out."], "structure": {"cell": {"a": 3.891, "c": 8.375}, "sites": [["Ni", "4f", "1/3", "2/3", 0.5743], ["In", "2c", "1/3", "2/3", 0.25], ["Si", "2a", 0, 0, 0]], "relaxed_in": "r²SCAN", "starting_structure": "a calculated one from the Alexandria database"}, "values": {"plasma_frequency_eV": 5.45, "rms_fermi_velocity_1e5_m_per_s": 7.76, "resistivity_times_mean_free_path_1e-16_ohm_m2": 13.3, "lowest_plasma_frequency_eV": 3.8, "highest_plasma_frequency_eV": 6.1, "resistivity_times_mean_free_path_along_best_axis_1e-16_ohm_m2": 11.0, "resistivity_times_mean_free_path_along_worst_axis_1e-16_ohm_m2": 22.8}, "ground_state": {"method": "r²SCAN", "program": "dft", "energy_above_hull_meV_per_atom": 53, "magnetic_order": "none"}, "notes_on_the_results": {"notes": ["The plasma frequency is 6.10 eV in the ab plane and 3.80 along c, with a root mean square of 5.45. On their own k-mesh, these sums have 0.26 states per eV and atom at the Fermi level.", "The resistivity times λ is 11.0 × 10⁻¹⁶ Ω m² in the ab plane and 22.8 along c, with a harmonic mean of 13.3."]}, "run_times": {"this_property": ["r²SCAN single point with band energies, 2 runs (8 atoms, 500 k-points): 13 s (bands at 76 k-points) and 18 s (bands at 165 k-points) on 4 vCPUs (Intel Xeon).", "r²SCAN single point with band energies, 3 runs (8 atoms, 500 k-points): from 10 s (bands at 366 k-points) to 17 s (bands at 320 k-points) on 16 vCPUs (Intel Xeon), summing to 40 s.", "BoltzTraP2, band interpolation and Boltzmann transport, 3 runs (8 atoms, 6 bands): from 9 s (76 irreducible k-points) to 10 s (165 irreducible k-points) on 4 vCPUs (AMD EPYC), summing to 28 s.", "Together these used 15 vCPU-minutes."]}}